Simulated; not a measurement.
{"formula": "Hf12TiN7", "space_group": "R-3", "property": "relaxed structure and formation energy", "method": {"name": "r²SCAN", "program": "dft", "known_error": "On compounds other than oxides and halides in our tests, it missed measured formation enthalpies by 0.06 eV per atom and volumes by 1.6% on average. Its competing phases and elements may have used any of our builds. Put on one zero, their energies agreed within 0.13 meV per atom in nine of ten, but about one magnetic run in fifty ended in another state."}, "notes": ["A learned potential took the relaxation's first steps, and DFT finished it. No distortion of lower symmetry was looked for, except any that an order of spins or orbitals brings, so the crystal may be unstable against one.", "The values with spin–orbit coupling rest on a further run, with no atom moved. All the others leave it out.", "The hull is built from a list of measured and predicted phases of these elements, in the same method. Most of those were relaxed by a learned potential and then loosely by DFT, which in a few left the potential's cell as it was.", "In our tests the cohesive energies of 22 transition metals missed by 0.4 eV per atom on average, and a compound carries its elements' errors in proportion.", "The states at the Fermi level are averaged over about 0.1 eV.", "A label such as Hf1 counts that element's sites, in the structure's order.", "The formation energy is relative to hcp Hf, ω-Ti (lower in r²SCAN than its usual form) and N₂ molecules.", "Our list of phases has no other structure of this formula, so none was compared."], "structure": {"cell": {"a": 11.445, "c": 7.833}, "sites": [["Hf", "18f", 0.0268, 0.4378, 0.6622], ["Hf", "18f", 0.0532, 0.8781, 0.3292], ["Ti", "3a", 0, 0, 0], ["N", "3b", 0, 0, 0.5], ["N", "18f", 0.0511, 0.8757, 0.837]], "relaxed_in": "r²SCAN", "before_relaxation": {"source": "a calculated one from the Alexandria database", "space_group": "R-3", "cell": {"a": 11.482, "c": 7.867}, "sites": [["Hf", "18f", 0.0273, 0.4385, 0.6619], ["Hf", "18f", 0.0526, 0.8782, 0.3291], ["Ti", "3a", 0, 0, 0], ["N", "3b", 0, 0, 0.5], ["N", "18f", 0.0509, 0.8748, 0.8361]]}}, "values": {"formation_energy_eV_per_atom": -1.317, "energy_above_hull_meV_per_atom": 114, "cohesive_energy_eV_per_atom": 7.04, "band_gap_eV": 0.0, "states_at_fermi_level_per_eV_per_atom": 0.56, "unenhanced_sommerfeld_coefficient_mJ_per_K2_per_mol_of_atoms": 1.31, "density_g_per_cm3": 12.83, "volume_Å3_per_atom": 14.81, "magnetic_order": "none", "formation_energy_with_spin_orbit_eV_per_atom": -1.318, "band_gap_with_spin_orbit_eV": 0.0, "states_at_fermi_level_with_spin_orbit_per_eV_per_atom": 0.58, "dimensions_of_bonding": 3, "is_polar": false, "nearest_neighbours_Å": {"Hf–N": 2.19, "Ti–N": 2.2}, "neighbours": {"Hf1": "3 N (1 at 2.21, 1 at 2.27 and 1 at 2.29 Å), 11 Hf at 3.12 to 3.28 Å and 1 Ti at 3.16 Å", "Hf2": "3 N (1 at 2.19 and 2 at 2.23 Å), 11 Hf at 3.08 to 3.28 Å and 1 Ti at 3.13 Å", "Ti": "6 N at 2.20 Å and 12 Hf (6 at 3.13 and 6 at 3.16 Å) [TiN₆ octahedron]", "N1": "6 Hf at 2.23 Å", "N2": "5 Hf at 2.19 to 2.29 Å and 1 Ti at 2.20 Å"}, "lowest_mixture_of_other_formulas": [{"formula": "Hf3N2", "space_group": "R-3m", "share_of_atoms": 0.542, "formation_energy_eV_per_atom": -1.608, "structure_is_from": "the Materials Project"}, {"formula": "Hf3N", "space_group": "P6_322", "share_of_atoms": 0.333, "formation_energy_eV_per_atom": -1.051, "structure_is_from": "Alexandria"}, {"formula": "HfTi2N2", "space_group": "Immm", "share_of_atoms": 0.125, "formation_energy_eV_per_atom": -1.675, "structure_is_from": "Alexandria"}], "energy_above_that_mixture_meV_per_atom": 114}, "notes_on_the_results": {"notes": ["Through its 3 N, Hf1 shares edges with 1 Hf and 1 Ti, and corners with 10 Hf (Hf–N–Hf 89 to 179°) and 1 Ti. Through its 3 N, Hf2 shares edges with 2 Hf and 1 Ti, and corners with 9 Hf (Hf–N–Hf 89 to 180°). Through its 6 N, Ti shares edges with 12 Hf, and corners with 6 Hf.", "No lower state came from starting with parallel or opposed spins."]}, "run_times": {"relaxation_and_ground_state": ["The learned potential PET-MAD, first guess at the structure, which DFT may not use (20 atoms): 10 s on 4 vCPUs (AMD EPYC).", "r²SCAN single point, 6 runs (20 atoms): from 17 s (108 k-points, light settings) to 48 s (7×7×7 k-mesh) on 4 vCPUs, summing to 3.7 min.", "r²SCAN single point, 5 runs (spin-polarised, light settings): from 9 s (20 atoms, 5×5×5 k-mesh) to 35 s (40 atoms, 54 k-points) on 16 vCPUs, summing to 2.0 min.", "r²SCAN single point, 2 runs (40 atoms, 54 k-points, spin-polarised, light settings): 3 s each on one H100 GPU.", "r²SCAN relaxation (20 atoms, 162 k-points, 5 steps): 22 s on 16 vCPUs (Intel Xeon).", "r²SCAN single point with band energies (20 atoms, 176 k-points, bands at 146 k-points): 1.9 min on 4 vCPUs (Intel Xeon 6975P-C).", "r²SCAN single point with density of states (20 atoms, 4×4×4 k-mesh, 8×8×8 k-mesh for the density of states): 76 s on 4 vCPUs (Intel Xeon Platinum 8375C).", "r²SCAN+SOC single point with density of states (20 atoms, 4×4×4 k-mesh, 8×8×8 k-mesh for the density of states): 5 s on one H100 GPU.", "Together these used 65 vCPU-minutes and 12 s of an H100."]}}